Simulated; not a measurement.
{"formula": "La4ScGa5", "space_group": "P4/mmm", "property": "relaxed structure and formation energy", "method": {"name": "r²SCAN", "program": "dft", "known_error": "On alloys and other crystals with few anions or none in our tests, it missed measured formation enthalpies by 0.05 eV per atom and volumes by 1.5% on average. Its competing phases and elements may have used any of our builds. Put on one zero, their energies agreed within 0.13 meV per atom in nine of ten, but about one magnetic run in fifty ended in another state."}, "notes": ["A learned potential took the relaxation's first steps, and DFT finished it. No distortion of lower symmetry was looked for, except any that an order of spins or orbitals brings, so the crystal may be unstable against one.", "The hull is built from a list of measured and predicted phases of these elements, in the same method. Most of those were relaxed by a learned potential and then loosely by DFT, which in a few left the potential's cell as it was.", "In our tests the cohesive energies of 22 transition metals missed by 0.4 eV per atom on average, and a compound carries its elements' errors in proportion.", "The states at the Fermi level are averaged over about 0.1 eV.", "A label such as La1 counts that element's sites, in the structure's order.", "The formation energy is relative to double hcp La, hcp Sc (ferromagnetic in r²SCAN, unlike the real metal; the moments lower that metal by about 40 meV per Sc atom) and α-Ga.", "Our list of phases has no other structure of this formula, so none was compared."], "structure": {"cell": {"a": 3.641, "c": 18.902}, "sites": [["La", "2g", 0, 0, 0.1857], ["La", "2g", 0, 0, 0.395], ["Sc", "1a", 0, 0, 0], ["Ga", "1d", 0.5, 0.5, 0.5], ["Ga", "2h", 0.5, 0.5, 0.0749], ["Ga", "2h", 0.5, 0.5, 0.2894]], "relaxed_in": "r²SCAN", "before_relaxation": {"source": "a calculated one from the Alexandria database", "space_group": "P4/mmm", "cell": {"a": 3.64, "c": 18.964}, "sites": [["La", "2g", 0, 0, 0.1861], ["La", "2g", 0, 0, 0.3951], ["Sc", "1a", 0, 0, 0], ["Ga", "1d", 0.5, 0.5, 0.5], ["Ga", "2h", 0.5, 0.5, 0.0767], ["Ga", "2h", 0.5, 0.5, 0.2898]]}}, "values": {"formation_energy_eV_per_atom": -0.619, "energy_above_hull_meV_per_atom": 76, "cohesive_energy_eV_per_atom": 4.01, "band_gap_eV": 0.0, "states_at_fermi_level_per_eV_per_atom": 0.45, "unenhanced_sommerfeld_coefficient_mJ_per_K2_per_mol_of_atoms": 1.06, "density_g_per_cm3": 6.29, "volume_Å3_per_atom": 25.05, "magnetic_order": "none", "dimensions_of_bonding": 3, "is_polar": false, "nearest_neighbours_Å": {"Ga–Ga": 2.83, "Sc–Ga": 2.94, "La–Ga": 3.23}, "neighbours": {"La1": "8 Ga (4 at 3.23 and 4 at 3.32 Å), 1 Sc at 3.51 Å and 5 La (4 at 3.64 and 1 at 3.96 Å)", "La2": "8 Ga (4 at 3.25 and 4 at 3.26 Å) and 6 La (4 at 3.64, 1 at 3.96 and 1 at 3.97 Å)", "Sc": "8 Ga at 2.94 Å, 2 La at 3.51 Å and 4 Sc at 3.64 Å", "Ga1": "8 La at 3.25 Å", "Ga2": "1 Ga at 2.83 Å, 4 Sc at 2.94 Å and 4 La at 3.32 Å", "Ga3": "8 La (4 at 3.23 and 4 at 3.26 Å)"}, "lowest_mixture_of_other_formulas": [{"formula": "LaGa", "space_group": "Cmcm", "share_of_atoms": 0.667, "formation_energy_eV_per_atom": -0.69, "structure_is_from": "the Materials Project"}, {"formula": "La2Ga3", "space_group": "Cmcm", "share_of_atoms": 0.167, "formation_energy_eV_per_atom": -0.768, "structure_is_from": "Alexandria"}, {"formula": "Sc3Ga2", "space_group": "I4/mcm", "share_of_atoms": 0.167, "formation_energy_eV_per_atom": -0.643, "structure_is_from": "the Materials Project"}], "energy_above_that_mixture_meV_per_atom": 76}, "notes_on_the_results": {"notes": ["No lower state came from starting with parallel spins."]}, "run_times": {"relaxation_and_ground_state": ["The learned potential PET-MAD, first guess at the structure, which DFT may not use (10 atoms): 11 s on 4 vCPUs (Intel Xeon).", "r²SCAN single point, 5 runs (10 atoms): from 9 s (128 k-points, light settings) to 27 s (50 k-points, spin-polarised) on 4 vCPUs (AMD EPYC), summing to 90 s.", "r²SCAN relaxation (10 atoms, 144 k-points, 6 steps): 26 s on 4 vCPUs (AMD EPYC).", "r²SCAN single point with band energies (10 atoms, 256 k-points, bands at 124 k-points): 9 s on 16 vCPUs (AMD EPYC).", "Together these used 11 vCPU-minutes."]}}